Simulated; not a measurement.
{"step": "Ir(hfac)(CO)2* → Ir(CO)2* + hfac*", "covered_by": "CO*, 9 in the cell, or 5.6 a nm²", "abbreviations": {"hfac": "hexafluoroacetylacetonate, C5HO2F6"}, "face": "Ir(111)", "about": "Part of a network of reactions for the thermal atomic layer deposition of Ir on itself. The slab was cut from the crystal at rev-vdW-DF2's lattice (a = 3.859 Å), and is 11.1 Å thick, with its lowest 67% of atoms held. In rev-vdW-DF2's tests of this slab with Cl, CO and an adatom, a finer k-mesh than the energies' moved an energy of adsorption by up to 0.02 eV (1.0%), a wider cell (where the site was the same) by 0.05 eV (2.3%), and more held layers by 0.06 eV (2.9%), where the percentages are of those energies' mean size.", "method": "Plane-wave PAW DFT in our DFT code. rev-vdW-DF2 made the structures and vibrations, from starts that learned potentials proposed, and r²SCAN+rVV10, optB88-vdW and RPBE are single points on those structures. optB88-vdW is close kin to rev-vdW-DF2, so their agreement shows little. RPBE has no dispersion, so it binds large fragments too weakly, to the slab and to each other. A star marks what is adsorbed. Energies are electronic, with no zero-point energy unless they say so. PET-MAD ran with D3 dispersion. The slab is Ir150, with its lowest 100 atoms held, in a cell of 1.61 nm² by 30 Å, with a dipole correction. Its k-mesh is 2×2 shifted for structures and 3×3 shifted for energies, which are extrapolated from a Gaussian smearing of 0.2 eV. Each energy had a search for lower electronic states. rev-vdW-DF2's also tested for a magnet, and the other methods have spin only where it found one. In a bond or a structure the slab's atoms are marked (s) and the layer's (l), and z is from the slab's highest atom under the layer alone. Atoms count as bonded within 1.22 times the sum of their covalent radii plus 0.1 Å, and hollows of different stacking aren't told apart. Wavenumbers are with the slab held still, so by the reduced mass the stretch of a bond to one of its atoms is too low, by up to about half where that atom is much the lighter. The layer is held still too, so the stretch of a heavy atom's bond to one of its light atoms can be several times too low. The layer's copies are spectators, and whatever the equation names is added to them. Every structure has that same count, which stay whole on the slab but are arranged anew, and its energy is taken against the layer alone, as its own search arranged it, which needn't be the lowest way. What is added can squeeze the spectators into the rest of a small cell, which can cost more than on a wide face at this coverage. Only a metal atom that is added, bare or in a complex, may bond to spectators, and not if one of its ligands is their like. Any other bond to one counts as another species, and so as another step. Whether such a layer would form, or last at a process's temperature, isn't tested here. Each reactant and product is at its lowest found, in a cell of its own with the whole layer. But Ir(hfac)(CO)2* was sought by landing the free molecule, so a lower form may lie behind a barrier. A path may pass through such a form, and the values still count from the given one.", "the_layer_alone_in_rev-vdW-DF2": {"copies_by_their_bonds": {"C to 1 Ir": 9}}, "search": "The learned potential PET-MAD began 32 scans, tried tops in 128 further arrangements of the spectators, and refined the lowest. DFT tried 2 of its lowest paths, and a lower one may exist. Moves between sites, of the spectators too, are taken to be faster than the step.", "known_errors": ["Against 15 barriers of small molecules on Ru, Rh, Ir and NiAl, derived from measurements (three are those of functionals that match molecular beams, one of them RPBE), the mean absolute error was 0.41 eV (46% of the mean size) in rev-vdW-DF2, 0.50 (55%) in r²SCAN+rVV10, 0.35 (39%) in optB88-vdW and 0.16 (18%) in RPBE. On average rev-vdW-DF2 put the 7 from the gas 0.56 eV (77%) too low, the 5 splittings on the surface 0.29 eV (31%) too low and the 3 recombinations 0.28 eV (22%) too high. In rev-vdW-DF2, 29 differences between them of over 0.2 eV (0.87 on average) were 58% off, and 86% had the right sign. So rev-vdW-DF2 missed our pass mark (0.2 eV and 25%, with differences under 50% off and 85% right in sign). RPBE met it. Trends between faces are barely tested. No measured case had a halogen, a precursor or a large ligand, or was on Mo or a silicide.", "In all 26 whole reactions that were checked against tabulated enthalpies (of metal halides, carbonyls and RuO₄), all four methods put the way from the gaseous precursor to the film too far uphill, by a mean 1.6 to 1.9 eV a molecule (47% to 57% of the mean size). Their spread doesn't show this error, and how it's shared among the steps is unknown.", "That check is of clean faces. Among spectators only two values were checked, water's binding among O on Ru and CO's barrier to burning among O on Rh (with 0.44 of a layer, against the measured 0.5), and the mean absolute error was 0.18 eV (20% of the mean size) in rev-vdW-DF2, 0.33 (37%) in r²SCAN+rVV10, 0.18 (21%) in optB88-vdW and 0.27 (30%) in RPBE. These are too few for a pass.", "A lower arrangement may exist. A fragment that is no step's reactant has seldom had such a start.", "Of 161 random states and tops on covered faces, a search twice as long from another seed found one lower by over 0.1 eV for 29 (18%), by 1.12 eV at most, and only a higher one for 25. It found one for 1 of the 2 that had none.", "In 14 random cases with no spin in the narrower cells, VASP's r²SCAN+rVV10 gave the saddles' heights over their two ends within 0.008 eV of this program's on average (1.0% of their mean size), and 0.04 eV at worst."], "outcome": "The top is a saddle that was converged on DFT's forces, with a negative curvature along its mode. DFT relaxations from its two sides gave the structures before and after it. Those could stop at 0.05 eV/Å, so either may be a shelf and no true minimum. It's the highest point of a path of several stages, not all of which DFT followed.", "top_above_the_reactants_eV": {"covered": {"rev-vdW-DF2": 0.62, "r²SCAN+rVV10": 0.57, "optB88-vdW": 0.67, "RPBE": 0.77, "range": "0.20 eV, 30% of their mean size (0.10 eV without RPBE)"}, "clean": {"rev-vdW-DF2": 0.85, "r²SCAN+rVV10": 0.81, "optB88-vdW": 0.87, "RPBE": 0.88}}, "top_above_the_free_molecule_eV": {"covered": {"rev-vdW-DF2": -0.89, "r²SCAN+rVV10": -1.83, "optB88-vdW": -0.93, "RPBE": 3.11, "range": "4.94 eV, 292% of their mean size (0.94 eV without RPBE)", "signs": "differ, but only by RPBE's"}, "clean": {"rev-vdW-DF2": -2.0, "r²SCAN+rVV10": -2.8, "optB88-vdW": -1.97, "RPBE": 0.81}}, "rise_of_the_top_from_the_clean_face_eV": {"rev-vdW-DF2": 1.11, "r²SCAN+rVV10": 0.97, "optB88-vdW": 1.04, "RPBE": 2.3, "range": "1.33 eV, 98% of their mean size (0.14 eV without RPBE)", "signs": "agree"}, "entrance": "PET-MAD pressed the molecule through the layer onto the slab and lifted it off in several ways, and DFT relaxed only the highest point of the lowest one or two, with the height of its centre held and springs that keep its bonds from stretching far, which can raise it. A point whose layer then moved by over 0.8 Å is passed over, so the easiest way in may be lower. It lay 4.2 Å from the slab, and at -0.31 eV against the free molecule in rev-vdW-DF2. So no clear barrier over the gas was seen, but the potential may hide one further in.", "rates": {"about": "By transition-state theory, at kT/h over the highest in free energy of the top and the two sides, with no tunnelling, diffusion or count of equivalent paths. Where two fragments meet, a constant is per site, and is to be multiplied by both coverages. The adsorbate's atoms vibrate harmonically on a rigid slab, with imaginary modes and those under 50 cm⁻¹ raised to that, which understates the entropy of what is loosely bound. They leave out the layer's own vibrations and the entropy of its arrangements. The products apart have no energy here, so no rise to them is counted.", "°C": [200, 300, 400], "forward": {"rev-vdW-DF2_zero_point_change_to_the_top_eV": -0.03, "rev-vdW-DF2_prefactor_over_the_top_at_300_°C_per_s": "5.4e+12", "log10_rate_constant_per_s": {"rev-vdW-DF2": [6.4, 7.5, 8.4], "r²SCAN+rVV10": [6.9, 8.0, 8.7], "optB88-vdW": [5.9, 7.2, 8.0], "RPBE": [4.9, 6.3, 7.3], "range": [2.0, 1.7, 1.4], "range_without_RPBE": [1.0, 0.8, 0.7]}}, "from_the_gas": {"about": "Of an ideal gas that is trapped at every collision, and then either leaves or takes this step, on 15 sites a nm². It assumes a free way to where the path begins, which may be a ready hole in the layer, so the real chance may be orders of magnitude lower.", "collisions_per_site_and_s_at_10_Pa": [3800.0, 3400.0, 3200.0], "log10_chance_per_collision_if_the_way_in_is_free": {"rev-vdW-DF2": [0.0, -0.1, -0.5], "r²SCAN+rVV10": [0.0, 0.0, 0.0], "optB88-vdW": [0.0, 0.0, -0.3], "RPBE": [-40.3, -34.5, -30.3], "range": [40.3, 34.5, 30.3], "range_without_RPBE": [0.0, 0.1, 0.5]}}}, "in_rev-vdW-DF2": {"apart": {"Ir(hfac)(CO)2*": "Ir to 3 Ir; C to 1 Ir (×3); O to 1 Ir"}, "along_the_path": {"before": {"eV_against_the_top_on_the_structures_mesh": -0.19, "parting_Ir1–O6_Å": 2.16, "bonded": "Ir to 3 Ir; O to 1 Ir (×2); C to 1 Ir (×3)"}, "top": {"eV_against_the_top_on_the_structures_mesh": 0.0, "parting_Ir1–O6_Å": 2.87, "bonded": "Ir to 2 Ir; O to 1 Ir (×2); C to 1 Ir (×3)"}, "after": {"eV_against_the_top_on_the_structures_mesh": -0.45, "parting_Ir1–O6_Å": 3.6, "bonded": "Ir to 3 Ir; O to 1 Ir (×2); C to 1 Ir (×3)"}}, "at_the_top": {"bonds_to_the_slab_Å": {"Ir1–Ir(s)": [2.59, 2.6], "O6–Ir(s)": [2.1], "C7–Ir(s)": [2.13], "C8–Ir(s)": [2.16], "C10–Ir(s)": [2.19], "O11–Ir(s)": [2.11]}, "own_bonds_Å": {"Ir1–C2": 1.88, "C2–O3": 1.15, "Ir1–C4": 1.84, "C4–O5": 1.16, "O6–C7": 1.38, "C7–C8": 1.49, "C8–C10": 1.46, "C10–O11": 1.34, "C10–C12": 1.54, "C12–F13": 1.35, "C12–F14": 1.35, "C12–F15": 1.36, "C7–C16": 1.54, "C16–F17": 1.36, "C16–F18": 1.35, "C16–F19": 1.36}, "bader_charge_e": -0.78, "bader_charges_e": {"Ir1": 0.45, "C2": 1.02, "O3": -1.06, "C4": 0.98, "O5": -1.06, "O6": -0.94, "C7": 0.49, "C8": -0.09, "C10": 0.59, "O11": -0.98, "C12": 1.75, "F13": -0.64, "F14": -0.61, "F15": -0.64, "C16": 1.75, "F17": -0.61, "F18": -0.64, "F19": -0.63}, "work_function_eV": {"the_layer_alone": 6.1, "with_it": 6.09}, "wavenumbers_cm-1": "34i 44 58 59 70 71 76 82 84 94 110 113 118 134 170 187 215 228 248 296 298 365 383 387 398 422 442 468 471 478 496 516 517 543 548 564 617 657 692 734 780 793 925 969 996 1071 1078 1097 1103 1152 1180 1200 1257 1387 1994 2038 3057", "to_the_nearest_spectators_Å": ["F18–O(l) 2.79", "F15–C(l) 2.83", "F13–O(l) 2.83"], "structure_Å": "Ir1 0.00 0.00 1.93; C2 -0.69 -1.03 3.35; O3 -1.04 -1.63 4.27; C4 -0.16 1.47 3.02; O5 -0.30 2.36 3.74; O6 0.91 -2.71 1.70; C7 0.87 -4.09 1.79; C8 -0.49 -4.69 1.90; H9 -0.45 -5.69 2.35; C10 -1.81 -4.09 1.96; O11 -2.18 -2.81 1.84; C12 -2.75 -4.86 2.92; F13 -2.49 -6.18 3.00; F14 -2.62 -4.34 4.15; F15 -4.06 -4.73 2.57; C16 1.79 -4.57 2.93; F17 1.34 -4.10 4.12; F18 3.06 -4.14 2.78; F19 1.81 -5.92 3.01; Ir(s) -1.42 0.03 -0.24; Ir(s) 1.39 0.05 -0.25; Ir(s) 0.06 -2.26 -0.16; Ir(s) 1.38 -4.71 -0.19; Ir(s) -1.37 -4.77 -0.07; Ir(s) -2.65 -2.38 -0.17; O(l) 5.19 -2.36 2.96; C(l) -5.15 -2.23 1.80; O(l) -1.54 -8.85 2.93"}}, "notes": ["On the clean face, the reactants are still whole on both sides of the saddle, so it only changes how they're bound.", "In RPBE the reactant lies above the free molecule at this structure, so barriers and rates from that state mean little there."], "run_times": ["a search for a fragment's layers with the learned potential PET-MAD (212 atoms): 5,103 s on 16 vCPUs (AMD EPYC).", "anneals by molecular dynamics, and relaxations with a learned potential, and not DFT (168 atoms): 141 s on one shared H100.", "relaxations with a learned potential, and not DFT (168 atoms): 1 s on one shared H100.", "rev-vdW-DF2 relaxation of a slab in our DFT code, 4 runs (168 atoms): 200 to 463 s each on 16 vCPUs (AMD EPYC, Intel Xeon).", "a run of our DFT code that needed more memory, 3 runs (168 to 187 atoms): 475 to 694 s each on 16 vCPUs (Intel Xeon).", "rev-vdW-DF2 single point on a slab in our DFT code, with a search for lower electronic states, 3 runs (168 to 187 atoms): 722 to 1,028 s each on 32 vCPUs (AMD EPYC, Intel Xeon).", "a search for a fragment's poses with the learned potential PET-MAD (169 atoms): 2,943 s on 16 vCPUs (AMD EPYC).", "a search for a step's saddles with the learned potential PET-MAD, 2 runs (169 to 187 atoms): 3,702 to 5,550 s each on 16 vCPUs (AMD EPYC, Intel Xeon).", "a search for a fragment's poses among spectators with the learned potential PET-MAD (187 atoms): 4,409 s on 16 vCPUs (Intel Xeon).", "rev-vdW-DF2 search for a saddle and its ends in our DFT code, with the learned potential PET-MAD choosing the steps (187 atoms): 5,602 s on 16 vCPUs (Intel Xeon).", "r²SCAN+rVV10 single point on a slab in our DFT code, with a search for lower electronic states, 2 runs (168 to 187 atoms): 980 to 1,397 s each on 16 vCPUs (Intel Xeon).", "optB88-vdW single point on a slab in our DFT code, with a search for lower electronic states, 2 runs (168 to 187 atoms): 270 to 444 s each on 16 vCPUs (AMD EPYC, Intel Xeon).", "RPBE single point on a slab in our DFT code, with a search for lower electronic states, 2 runs (168 to 187 atoms): 198 to 236 s each on 16 vCPUs (AMD EPYC).", "rev-vdW-DF2 single point on a slab in our DFT code, with a search for lower electronic states (168 atoms): 275 s on 16 vCPUs (Intel Xeon).", "rev-vdW-DF2 force constants of an adsorbate by finite differences in our DFT code, 4 runs (187 atoms): 2,428 to 5,538 s each on 16 vCPUs (Intel Xeon)."]}